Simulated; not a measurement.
{"formula": "SrLa2Pd2", "space_group": "P4/mbm", "property": "electric field gradients and quadrupole couplings", "method": {"name": "r²SCAN", "program": "our DFT code", "known_error": "In our tests on 74 crystals, 83 quadrupole couplings of various elements lay typically 10% from the measured ones, and within 25% four times in five, though small ones can be far off."}, "notes": ["The gradients are for atoms at rest. Vzz is the tensor's principal value of largest size. A coupling is the size of eQVzz/h, for the isotope's tabulated quadrupole moment Q (Stone, IAEA, INDC(NDS)-0833, 2021).", "The gradient at Pd is what is left of large parts that cancel. In our repeats of gradients over 0.3 × 10²¹ V/m² that passed our other checks, our DFT code's and VASP's sizes differed by over a quarter at 3 of 36 sites of Pd and 12 of 55 of Pt."], "caution": "Some of these results are doubtful; see the notes after them.", "values": {"sites": {"Sr": {"Vzz_1e21_V_per_m2": 2.98, "asymmetry": 0.0, "isotope": "87Sr", "quadrupole_coupling_size_MHz": 22.0, "highest_NQR_line_MHz": 3.66}, "La": {"Vzz_1e21_V_per_m2": 8.64, "asymmetry": 0.23, "Vzz_axis": "at right angles to c", "isotope": "139La", "quadrupole_coupling_size_MHz": 43.1, "highest_NQR_line_MHz": 9.18}, "Pd": {"Vzz_1e21_V_per_m2": -4.96, "asymmetry": 0.47, "isotope": "105Pd", "quadrupole_coupling_size_MHz": 79.1, "highest_NQR_line_MHz": 22.8}}}, "structure": {"cell": {"a": 8.212, "c": 4.206}, "sites": [["Sr", "2a", 0, 0, 0], ["La", "4h", 0.1572, 0.6572, 0.5], ["Pd", "4g", 0.3711, 0.8711, 0]], "relaxed_in": "r²SCAN", "starting_structure": "a calculated one from the Alexandria database"}, "ground_state": {"method": "r²SCAN", "program": "our DFT code", "energy_above_hull_meV_per_atom": 84, "magnetic_order": "none"}, "notes_on_the_results": {"notes": ["At Sr and Pd, a coarser mesh of k-points may change the gradient by up to a quarter, or by 0.04 × 10²¹ V/m² where it is small."]}, "run_times": {"this_property": ["Our DFT code, r²SCAN single point with electric field gradients, 2 runs (10 atoms): 15 s (648 k-points) and 18 s (1,372 k-points) on 16 vCPUs (AMD EPYC)."]}}